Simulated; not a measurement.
{"formula": "Pt3Cu2Au", "space_group": "Fddd", "property": "Bader charges", "method": {"name": "r²SCAN, with Bader's analysis of the density", "program": "our DFT code", "known_error": "In our tests on over 100 crystals, our DFT code's and VASP's mean charges of an element differed by 0.01 e in the median, and by about 0.3 e at most, in perchlorates, where our DFT code's match a calculation with all the electrons."}, "notes": ["A Bader charge is not an oxidation state: in a salt it's usually smaller, and in an alloy it also counts how the atoms share the space.", "Our own script averages the atoms' charges, and gives any maximum of the density on a bond between two like atoms of a non-metal or metalloid to those atoms.", "Electrons between the atoms, as in an electride, count as an atom's unless the density has a maximum there.", "The values leave out spin–orbit coupling."], "values": {"mean_charges_e": {"Pt": -0.23, "Cu": 0.42, "Au": -0.17}, "mean_basin_volumes_Å3": {"Pt": 16.4, "Cu": 10.6, "Au": 16.8}}, "structure": {"origin_choice": 2, "cell": {"a": 5.513, "b": 7.701, "c": 16.46}, "sites": [["Pt", "8a", 0.125, 0.125, 0.125], ["Pt", "16g", 0.125, 0.125, 0.2878], ["Cu", "16g", 0.125, 0.125, 0.4568], ["Au", "8b", 0.125, 0.125, 0.625]], "relaxed_in": "r²SCAN", "starting_structure": "a calculated one from the Alexandria database"}, "ground_state": {"method": "r²SCAN", "program": "our DFT code", "energy_above_hull_meV_per_atom": 37, "magnetic_order": "none"}, "run_times": {"this_property": ["Our DFT code, r²SCAN single point with Bader charges (12 atoms, 495 k-points): 32 s on 4 vCPUs (AMD EPYC)."]}}